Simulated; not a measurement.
{"formula": "AgNi2O4", "space_group": "R-3m", "property": "orbital make-up of the electronic states", "method": {"name": "r²SCAN+U (U = 2.4 eV on Ni), with Löwdin's projections of the states", "program": "our DFT code", "known_error": "In our tests on eleven compounds of Cr to Ni, VASP's U, which acts on other orbitals than our DFT code's, gave the d states 1 to 9 points more of the valence edge, in one made the lowest empty state another band's, and moved the d states' centre up by up to 0.4 eV and the anion's p down by up to 0.6 in the five where those were compared, while another choice of orbitals often changes a share by 10 to 60% of itself."}, "notes": ["Our DFT code projects the states on free atoms' orbitals, made orthogonal by Löwdin's method, and our own script averages over energy, so counts and shares are approximate.", "A shell's centre is the mean energy of the middle 80% of its filled states, over all its element's atoms, and its marks are the means around their 10% and 90% points. Its count includes its share of the bonds, so a formally empty shell has one too.", "What a shell has below the lowest energy that is counted, as in the 2s bands of N, O and F, is left out, so its count can be short.", "Energies are from the Fermi level, and states are counted down to −12 eV. A shell may have gaps between its marks, so its centre is a mean and needn't be a level. Weight in a distant band can pull a mark far out, and the centre too.", "The U lowers the filled states of the shell that it acts on and raises the empty ones, so these figures depend on its size.", "Densities of states are of both spins, and are converged to about 5%, except beside narrow peaks and in dips. Those at the Fermi level are averaged over about 0.1 eV, so beside a steep edge they take in its tail.", "The rest of the states lies in shells that aren't named, such as most elements' outer s, or in no orbital, as between the atoms. Most metals' empty p shells aren't projected on, so their neighbours' counts and shares take in part of that weight.", "The remaining notes are on the crystal's structure and ground state.", "r²SCAN+U can choose the wrong magnetic order, or give one to a crystal that really has none.", "With a U, an order of the d orbitals can distort a crystal far more than it really does."], "caution": "The crystal's structure or ground state is in some doubt; see the notes after the results.", "structure": {"cell": {"a": 6.025, "c": 14.41}, "sites": [["Ag", "6c", 0, 0, 0.3766], ["Ni", "3a", 0, 0, 0], ["Ni", "9d", 0.5, 0, 0.5], ["O", "6c", 0, 0, 0.2287], ["O", "18h", 0.1382, 0.8618, 0.0847]], "relaxed_in": "r²SCAN+U (U = 2.4 eV on Ni)", "starting_structure": "a calculated one from the Open Quantum Materials Database"}, "values": {"filled_shells": {"Ag 4d": {"electrons_per_atom": 9.5, "centre_eV": -3.07, "lower_mark_eV": -5.5, "upper_mark_eV": -1.0}, "Ni 3d": {"electrons_per_atom": 8.1, "centre_eV": -3.75, "lower_mark_eV": -6.2, "upper_mark_eV": -1.9}, "O 2p": {"electrons_per_atom": 5.0, "centre_eV": -4.05, "lower_mark_eV": -6.5, "upper_mark_eV": -1.0}}, "states_at_the_fermi_level_per_eV_per_atom": 0.42, "mean_states_per_eV_per_atom_in_ranges_from_the_fermi_level": {"−1.5 to 0 eV": 0.56, "−0.3 to 0 eV": 0.42, "0 to 0.3 eV": 0.4, "0 to 1.5 eV": 0.32}, "shares_at_the_fermi_level_percent": {"O 2p": 62, "Ni 3d": 19, "Ag 4d": 16, "the rest": 3}, "states_at_the_fermi_level_per_eV_per_atom_of_its_element": {"Ag 4d": 0.47, "Ni 3d": 0.28, "O 2p": 0.45}}, "ground_state": {"method": "r²SCAN+U", "program": "our DFT code", "energy_above_hull_meV_per_atom": 90, "magnetic_order": "ferrimagnetic"}, "notes_on_the_results": {"notes": ["Within 1.5 eV of the Fermi level the density of states, per eV and atom and averaged over about 0.1 eV, is highest (0.75) at −0.90 eV. Within 1.5 eV of the Fermi level it is lowest (0.12) at +0.85 eV.", "The remaining notes are on the crystal's structure and ground state.", "The crystal's relaxation began in space group Fd-3m with 14 atoms in the primitive cell, and didn't keep that symmetry.", "Another structure of this formula, one from our own calculations in space group P2/m, lies 38 meV per atom below the crystal.", "The electrons with a U may settle in several states, and this is the lowest that a search found in this cell.", "The crystal comes out as a metal with its U, which suits insulators: a U favours moments, and an order of charges or orbitals that would open a gap can be missed."]}, "run_times": {"this_property": ["Our DFT code, r²SCAN+U single point with density of states (14 atoms, 7×7×7 k-mesh, 14×14×14 k-mesh for the density of states, spin-polarised): 67 s on 16 vCPUs (AMD EPYC)."]}}